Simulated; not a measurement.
{"fragment": "Mo(OH)Cl4", "formula": "MoHOCl4", "face": "β-Mo₂N(001)", "about": "Part of a network of reactions for the thermal atomic layer deposition of Mo2N on itself. The slab was cut from the crystal at rev-vdW-DF2's lattice (a = 4.244, c = 7.987 Å), and is 10.3 Å thick, with its lowest 67% of atoms held and Mo and N outermost. In rev-vdW-DF2 it had the lowest surface energy of 12 endings with the film's own formula, of 8 low-index faces that aren't polar, each in its smallest cell. In rev-vdW-DF2's tests of this slab with Cl, CO and an adatom, a finer k-mesh than the energies' moved an energy of adsorption by up to 0.03 eV (1.3%), a wider cell (where the site was the same) by 0.01 eV (0.4%), and more held layers by 0.01 eV (0.6%), where the percentages are of those energies' mean size. In rev-vdW-DF2 3.5% of the bulk crystal's phonon modes are imaginary, down to 125i cm⁻¹, so it may distort, though this slab didn't. By that functional's static energies this ending would take up more N wherever the film is stable, so a lone fragment here binds to a face that would probably be partly covered. Vibrations are taken on a rigid slab, so by the reduced mass the stretch of a bond to one of its N, other than H's, can be a quarter or more too low. The film is taken to be this form of the crystal, though it may grow in another, or be amorphous.", "method": "Plane-wave PAW DFT. rev-vdW-DF2 made the structures and vibrations, from starts that learned potentials proposed, and r²SCAN+rVV10, optB88-vdW and RPBE are single points on those structures. optB88-vdW is close kin to rev-vdW-DF2, so their agreement shows little, and RPBE has no dispersion, so it binds large fragments too weakly. A star marks what is adsorbed. Each fragment is alone in its cell on a clean face, where a film that grows is crowded and rough. Energies are electronic, with no zero-point energy unless they say so. The slab is Mo72N36, with its lowest 72 atoms held, in a cell of 1.08 nm² by 27.5 Å, with a dipole correction. Its k-mesh is 2×2 shifted for structures and 3×3 shifted for energies, which are extrapolated from a Gaussian smearing of 0.2 eV. Each energy had a search for lower electronic states. rev-vdW-DF2's also tested for a magnet, and the other methods have spin only where it found one. Free molecules and solids were relaxed in rev-vdW-DF2 too, in cells and meshes of their own, and each method has one cutoff for them and the slab. Atoms count as bonded within 1.22 times the sum of their covalent radii plus 0.1 Å, and hollows of different stacking aren't told apart. Wavenumbers are with the slab held still, so by the reduced mass the stretch of a bond to one of its atoms is too low, by up to about half where that atom is much the lighter.", "search": "The learned potential PET-MAD relaxed 112 starts, which were made by docking it at random sites. It then tried 96 changes to the lowest. Another learned potential relaxed 144 more starts. DFT relaxed 3 of the proposed structures.", "known_errors": ["Against 9 binding energies of H, O and small molecules on Ru, Rh and Ir, derived from measurements, the mean absolute error was 0.33 eV (29% of the mean size) in rev-vdW-DF2, 0.49 (43%) in r²SCAN+rVV10, 0.33 (29%) in optB88-vdW and 0.29 (25%) in RPBE. In rev-vdW-DF2, all of them were too strong. RPBE's error is mostly that of NH₃ and two alkanes, which it binds too weakly or not at all. In rev-vdW-DF2, 7 differences between them of over 0.2 eV (0.61 on average) were 25% off, and 100% had the right sign. So rev-vdW-DF2 missed our pass mark (0.2 eV and 25%, with differences under 50% off and 85% right in sign). Trends between faces are barely tested. No measured case had a halogen, a precursor or a large ligand, or was on Mo or a compound.", "In all 26 whole reactions that were checked against tabulated enthalpies (of metal halides, carbonyls and RuO₄), all four methods put the way from the gaseous precursor to the film too far uphill, by a mean 1.6 to 1.9 eV a molecule (47% to 57% of the mean size). Their spread doesn't show this error, and how it's shared among the steps is unknown.", "A random 75 early fragments were searched again, about three times as hard and from another seed. In rev-vdW-DF2 that found a state over 0.1 eV lower (3% of a mean formation energy) in 6 of them, by at most 0.8 eV. The larger ones among them had had about 50 to 65 starts on PET-MAD, where later ones have 112."], "first_starts_that_became_something_else_on_PET-MAD": {"Mo(OH)Cl3* + Cl*": 32, "Mo(OH)Cl2* + 2 Cl*": 8, "MoOCl4* + H*": 1}, "formation_energy_eV": {"reaction": "Mo(solid) + 4 HCl(g) + H2O(g) → Mo(OH)Cl4* + 2.5 H2(g)", "rev-vdW-DF2": -7.1, "r²SCAN+rVV10": -8.01, "optB88-vdW": -7.46, "RPBE": -4.93, "range": "3.08 eV, 45% of their mean size (0.91 eV without RPBE)", "signs": "agree"}, "in_rev-vdW-DF2": {"bonded": "Mo to 4 Mo; Cl to 1 Mo (×3); O to 1 Mo", "bonds_to_the_slab_Å": {"Mo1–Mo(s)": [2.89, 2.91, 2.98, 3.0], "Cl2–Mo(s)": [2.42], "Cl3–Mo(s)": [2.44], "Cl5–Mo(s)": [2.42], "O6–Mo(s)": [2.06]}, "own_bonds_Å": {"Mo1–Cl2": 2.43, "Mo1–Cl3": 2.46, "Mo1–Cl4": 2.38, "Mo1–Cl5": 2.43, "Mo1–O6": 2.07, "O6–H7": 0.98}, "bader_charge_e": -1.35, "bader_charges_e": {"Mo1": 1.32, "Cl2": -0.53, "Cl3": -0.55, "Cl4": -0.53, "Cl5": -0.52, "O6": -1.12, "H7": 0.57}, "work_function_eV": {"clean": 4.15, "with_it": 5.35}, "d_band_centre_of_the_bonded_atoms_when_clean_eV": -0.3, "moment_of_the_cell_μB": 0.96, "largest_move_of_a_slab_atom_Å": 0.13, "wavenumbers_cm-1": "62 65 101 112 131 146 148 156 209 223 231 250 276 285 293 326 400 450 552 772 3616", "poses_and_their_eV_above_it_on_the_structures_mesh": [["Mo to 4 Mo; Cl to 1 Mo (×3); O to 1 Mo", 0.0], ["Mo to 4 Mo; Cl to 1 Mo (×3); O to 1 Mo", 0.02], ["Mo to 4 Mo; Cl to 1 Mo (×4)", 0.33]], "structure_Å": "Mo1 0.00 0.00 1.86; Cl2 -1.71 -1.71 2.14; Cl3 -1.72 1.73 2.21; Cl4 0.14 -0.16 4.24; Cl5 1.72 1.70 2.12; O6 1.48 -1.44 1.88; H7 1.31 -2.19 2.48; Mo(s) -1.50 -1.49 -0.26; Mo(s) 1.48 1.46 -0.28; Mo(s) -1.46 1.43 -0.20; Mo(s) 1.41 -1.49 -0.18"}, "doubts": ["Some of these results are doubtful; see the notes after them."], "notes_on_the_results": {"doubts": ["It has a moment in r²SCAN+rVV10 that differs from rev-vdW-DF2's by over 2 μB, so that energy may include the slab's own magnetism."]}, "run_times": ["a search for a fragment's poses with the learned potential PET-MAD (115 atoms): 1,332 s on 16 vCPUs (Intel Xeon).", "relaxations with a learned potential, and not DFT (115 atoms): 27 s on one shared H100.", "rev-vdW-DF2 relaxation of a slab, 4 runs (108 to 115 atoms): 56 to 865 s each on 16 vCPUs (AMD EPYC, Intel Xeon).", "rev-vdW-DF2 single point on a slab, with a search for lower electronic states, 2 runs (108 atoms): 31 to 1,487 s each on 16 vCPUs (AMD EPYC, Intel Xeon).", "r²SCAN+rVV10 single point on a slab, with a search for lower electronic states (108 atoms): 227 s on 16 vCPUs (AMD EPYC).", "optB88-vdW single point on a slab, with a search for lower electronic states (108 atoms): 95 s on 16 vCPUs (Intel Xeon).", "RPBE single point on a slab, with a search for lower electronic states (108 atoms): 122 s on 16 vCPUs (Intel Xeon).", "rev-vdW-DF2 single point on a slab, with a search for lower electronic states (115 atoms): 493 s on 32 vCPUs (Intel Xeon).", "rev-vdW-DF2 force constants of an adsorbate by finite differences in the DFT code, 2 runs (115 atoms): 1,124 to 1,153 s each on 16 vCPUs (AMD EPYC, Intel Xeon).", "r²SCAN+rVV10 single point on a slab, with a search for lower electronic states (115 atoms): 572 s on 32 vCPUs (AMD EPYC).", "optB88-vdW single point on a slab, with a search for lower electronic states (115 atoms): 733 s on 32 vCPUs (AMD EPYC).", "RPBE single point on a slab, with a search for lower electronic states (115 atoms): 176 s on 32 vCPUs (AMD EPYC)."]}